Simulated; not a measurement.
{"formula": "Y4PdIn12", "space_group": "Im-3m", "property": "electric field gradients and quadrupole couplings", "method": {"name": "r²SCAN", "program": "dft", "known_error": "In our tests on 74 crystals, 83 quadrupole couplings of various elements lay typically 10% from the measured ones, and within 25% four times in five, though small ones can be far off."}, "notes": ["Spin–orbit coupling is left out, which can move the gradients at and beside In. In our tests it moved some heavy elements' by next to nothing, and Bi's in Bi₂Se₃ by over half."], "caution": "Some of these results are doubtful; see the notes after them.", "values": {"sites": null}, "structure": {"cell": {"a": 9.357}, "sites": [["Y", "8c", 0.25, 0.25, 0.25], ["Pd", "2a", 0, 0, 0], ["In", "12d", 0.25, 0, 0.5], ["In", "12e", 0.2844, 0, 0]], "relaxed_in": "r²SCAN", "starting_structure": "a calculated one from the Alexandria database"}, "ground_state": {"method": "r²SCAN", "program": "dft", "energy_above_hull_meV_per_atom": 34, "magnetic_order": "none"}, "notes_on_the_results": {"notes": ["The gradients are for atoms at rest. Vzz is the tensor's principal value of largest size, in 10²¹ V/m², and η its asymmetry. C_Q is the size of eQVzz/h, for ¹¹⁵In, which has spin 9/2 and Q = +772 mb (Stone, IAEA, INDC(NDS)-0833, 2021). A site's number counts its element's sites in the structure's order. None is given as a value, since a gradient at In didn't settle.", "At In1, Vzz = +10.0 along ⟨100⟩ and η = 0, so ¹¹⁵In has C_Q = 187 MHz and its highest NQR line at 31.2 MHz.", "The gradient at In2 didn't settle, since its Vzz of about −0.15 changes by 0.40 on a coarser mesh of k-points.", "By Löwdin's projections, In1's p orbital along the axis of Vzz holds 0.58 electrons, and the two across it 0.75 each on average. These counts move charge from anions to cations, so they compare only between sites with like neighbours, and to about 0.03 electron. In our tests an imbalance of under 0.2 electron followed the gradient poorly.", "Vzz at other sites: Y +3.55, Pd 0 by symmetry.", "At another element's site that isn't called unsure, a coarser mesh of k-points may change the gradient by up to a quarter, or by 0.04 × 10²¹ V/m² where it is small."]}, "run_times": {"this_property": ["r²SCAN single point with electric field gradients (17 atoms, 8×8×8 k-mesh): 11 s on 16 vCPUs (AMD EPYC).", "r²SCAN single point with electric field gradients (17 atoms, 6×6×6 k-mesh): 28 s on 4 vCPUs (Intel Xeon).", "r²SCAN single point (17 atoms, 6×6×6 k-mesh): 39 s on 4 vCPUs (Intel Xeon).", "Together these used 7.4 vCPU-minutes."]}}